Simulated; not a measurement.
{"material": "A free film of polar orthorhombic (Pca2₁) Hf0.5Zr0.5O2 with (011) faces, 6 layers of cations thick, at its crystal's own lattice, with 3 × (H2O taken up) on each face of the cell, with 1 × (H⁺ taken off on the polarisation's positive face and H⁺ added on its negative one) in the cell", "series": ["A free film of polar orthorhombic (Pca2₁) Hf0.5Zr0.5O2 with (011) faces, at its crystal's own lattice, with 3 × (H2O taken up) on each face of the cell, with 1 × (H⁺ taken off on the polarisation's positive face and H⁺ added on its negative one) in the cell. What changes is the thickness.", "A free film of a compound in the phase polar orthorhombic (Pca2₁) with (011) faces, 6 layers of cations thick, at its crystal's own lattice, with 3 × (H2O taken up) on each face of the cell, with 1 × (H⁺ taken off on the polarisation's positive face and H⁺ added on its negative one) in the cell. What changes is the compound."], "method": "Plane-wave PAW DFT in VASP 6.6.1, with static nuclei and a 600 eV cutoff, on a neutral periodic film of Zr6Hf6O30H12 with 14 Å of vacuum and a dipole correction. It was cut from the crystal's r²SCAN+rVV10 structure (indexed on a cell of 5.248, 5.039 and 5.061 Å at 90.0°, 90.2° and 90.0°), with a face of 5.248 × 7.142 Å at 89.9°. Hf and Zr fill alternate planes, which cross the film. Energies are on a 2×1 k-mesh that is shifted off Γ. Levels are on a 2×2 one with Γ, which can miss a band's edge, and so are HSE06's energies, as differences from r²SCAN+rVV10's. One-shot HSE06 is HSE06's energy and levels on r²SCAN+rVV10's orbitals, without self-consistency. There is no vibrational energy, substrate or electrode. The learned potential PET-MAD, with an electrostatic term of ours, relaxed 1780 arrangements of a face on 2 cuts of the crystal, with the inside held, and then 64 whole films. It also relaxed 8 starts made from the forms that like films take at another thickness or strain, in a smaller cell or in a like compound, or from its own with Hf and Zr exchanged. This film comes from such a start. With steps from PET-MAD, r²SCAN+rVV10 relaxed 8 structures, and this is the lowest that keeps the phase. The others ended +0.05, +0.09, +0.10, +0.14, +0.15, +0.17 and +0.20 eV from it. No larger cell was searched, and no other phase unless this film or a like one fell into it. Every atom was free, with no symmetry. The other functionals' values are single points on that structure and on its crystal's. By our own marks, a film keeps its phase if at most a twentieth of its middle layers' bonds break, as few are new, and as vectors they lie within 0.35 Å of the crystal's on average. A bond that moves by over 1.2 Å counts as broken.", "known_errors": ["We have no measured energy for this sort of ending.", "The crystals' ionisation energies in HSE06, one-shot or self-consistent, against 9 from photoemission on oxides and GaN: 7% off on average (our mark is 10%), and 3 are too large in size; the changes between them are 71% off (mark 50%), and 24 of 27 go the right way. This missed our marks.", "A search with twice the effort, from another seed, found a lower form, by over 0.02 J/m², in 3 of 34 films with an ending or moved ions that keep their phase. The largest gain was 0.09 J/m², or 8% of their mean surface energy.", "The records give the forms so found, but a film with no such start may have missed as much.", "With hydrogen on the faces, the levels depend on which of several nearly tied arrangements is lowest. In 33 of our first 94 watered films with several forms, those within 0.1 eV of each other differed by over 0.5 eV in the vacuum's step, and by up to 1.9 eV, or 30% of an ionisation energy.", "In PBEsol, Quantum ESPRESSO's energies for each area differ from VASP's by 1.1% on average, in 82 of our bare films.", "On average over the 306 of our bare Hf0.5Zr0.5O2 films that had both, one-shot HSE06 differs from self-consistent HSE06 by 0.2% in the energy for each area, +0.05 eV (+0.6%) in the ionisation energy and +0.13 eV (+2.4%) in the gap."], "doubts": ["Some of these results are doubtful; see the notes after them."], "thickness_at_the_crystal's_density_nm": 1.07, "r²SCAN+rVV10_phase": "Of the 53 bonds that its middle has as cut, it has broken 0, and it has made 0 new. As vectors they lie 0.10 Å from the crystal's. The coordination there is 6.8. So it keeps its phase.", "energies": {"about": "The film's energy over that of its crystal and the gases, for the area of its two faces, so it's their mean. The cell takes up 6 H2O, as free molecules at 0 K.", "surface_energy_J_per_m2": {"r²SCAN+rVV10": -0.11, "r²SCAN": -0.167, "PBEsol": -0.247, "LDA": -0.509, "one-shot HSE06": -0.072, "HSE06": -0.077}, "the_compound's_usual_phase": "monoclinic (P2₁/c)", "the_film's_energy_over_that_phase's_crystal_and_the_gases_meV_per_cation": {"r²SCAN+rVV10": -4.3, "r²SCAN": -10.4, "PBEsol": -41.1, "LDA": -155.3, "one-shot HSE06": 38.1, "HSE06": 36.3}, "its_own_crystal's_part_of_that_meV_per_cation": {"r²SCAN+rVV10": 38.7, "r²SCAN": 54.6, "PBEsol": 55.2, "LDA": 43.3, "one-shot HSE06": 66.1, "HSE06": 66.5}, "coverage": "8.00 × (H2O taken up) per nm²", "energy_of_the_change_from_the_bare_film_eV": {"for": "the whole cell", "r²SCAN+rVV10": -10.396, "r²SCAN": -9.48, "PBEsol": -9.347, "LDA": -11.747, "one-shot HSE06": -8.429, "HSE06": -8.428, "methods_agree_on_the_sign": "yes"}}, "r²SCAN+rVV10_stress": {"about": "The film's stress beyond its crystal's, as the mean of its two faces. It's positive where a face would shrink, and x is along the cell's first axis.", "surface_stress_N_per_m": {"xx": -0.27, "yy": 0.98, "xy": -0.14}}, "r²SCAN+rVV10_polarisation": {"the_crystal's_bound_charge_by_formal_charges": "0.91 e on each face of the cell (39 μC/cm²), positive on the bottom", "opposite_charge_of_the_moved_ions_e": 1, "cations'_mean_shift_against_the_anions_along_x_y_and_the_normal_A": {"in_the_crystal": [0.016, 0.204, -0.203], "in_the_film's_middle": [0.013, 0.222, -0.223]}, "about_that_shift": "The film's is the crystal's, plus the mean change in each middle cation's offset from the centre of the 8 anions that are its nearest in the unstrained crystal.", "that_shift_in_the_middle_along_the_crystal's_as_percent_of_it": 109}, "levels_eV": {"the_top's_vacuum_over_the_bottom's": {"r²SCAN+rVV10": 0.75, "r²SCAN": 0.74, "PBEsol": 0.75, "LDA": 0.8, "HSE06": 0.69}, "about_the_edges": "Against the vacuum beside each face. The film's own edges are its last filled and first empty levels, wherever in the film they lie. The crystal's edges are those of the bulk, placed by the mean potential at the middle layers' cations, so they leave out surface states and confinement.", "the_film's_own_edges": {"r²SCAN+rVV10": {"top": {"ionisation_energy": 6.76, "electron_affinity": 2.07}, "bottom": {"ionisation_energy": 6.01, "electron_affinity": 1.32}, "gap": 4.69}, "one-shot HSE06": {"top": {"ionisation_energy": 7.51, "electron_affinity": 1.58}, "bottom": {"ionisation_energy": 6.77, "electron_affinity": 0.84}, "gap": 5.94}, "HSE06": {"top": {"ionisation_energy": 7.48, "electron_affinity": 1.64}, "bottom": {"ionisation_energy": 6.79, "electron_affinity": 0.95}, "gap": 5.83}}, "the_crystal's_edges": {"r²SCAN+rVV10": {"top": {"ionisation_energy": 6.78, "electron_affinity": 2.2}, "bottom": {"ionisation_energy": 6.04, "electron_affinity": 1.46}, "gap": 4.58}, "one-shot HSE06": {"top": {"ionisation_energy": 7.53, "electron_affinity": 1.74}, "bottom": {"ionisation_energy": 6.79, "electron_affinity": 0.99}, "gap": 5.79}, "HSE06": {"top": {"ionisation_energy": 7.5, "electron_affinity": 1.79}, "bottom": {"ionisation_energy": 6.81, "electron_affinity": 1.1}, "gap": 5.71}}, "change_in_the_crystal's_ionisation_energy_from_the_bare_film_as_the_faces'_mean": {"r²SCAN+rVV10": -0.48, "one-shot HSE06": -0.48, "HSE06": -0.47, "methods_agree_on_the_sign": "yes"}}, "r²SCAN+rVV10_structure": {"about": "Coordinations are Hoppe's effective ones, with their weighted bond lengths. An anion's charge is Bader's, with its hydrogens'. A face's anions are those down to 1.2 Å under its outer layer of cations.", "space_group_within_0.05_A": "P1", "its_cut_leaves_two_like_faces": false, "the_crystal": {"coordination": 6.8, "bond_A": 2.139, "bader_charge_e": 2.67, "anions": ["4 O on 3 cations at 2.11 Å, -1.33 e", "4 O on 4 cations at 2.18 Å, -1.34 e"]}, "layers_of_cations_from_the_top": {"coordination": [6.3, 6.8, 6.7, 6.8, 6.6, 6.2], "bond_A": [2.117, 2.141, 2.142, 2.143, 2.143, 2.104], "bader_charge_e": [2.66, 2.68, 2.67, 2.67, 2.67, 2.67]}, "spacings_between_them_A": [1.701, 1.821, 1.751, 1.834, 1.62], "their_changes_from_the_crystal's_percent": [-4.3, 1.5, -1.4, 2.3, -8.8], "each_face's_anions_and_any_foreign_ones_inside": {"top": ["3 O on 3 cations at 2.10 Å, -1.31 e", "1 OH on 1 cation at 2.09 Å, -0.68 e", "2 OH on 2 cations at 2.21 Å, -0.71 e", "1 OH2 on 0 cations, -0.00 e", "1 OH2 on 1 cation at 2.25 Å, +0.02 e"], "bottom": ["1 O on 2 cations at 2.00 Å, -1.28 e", "2 O on 3 cations at 2.11 Å, -1.32 e", "2 OH on 1 cation at 2.07 Å, -0.69 e", "1 OH on 3 cations at 2.26 Å, -0.69 e", "1 OH2 on 1 cation at 2.18 Å, +0.00 e"]}, "cell_A": [[5.248, 0.0, 0.0], [0.018, 7.142, 0.0], [0.0, 0.0, 28.1]], "fractional_positions": {"H": "0.4445 0.1144 0.7517; 0.5754 0.6068 0.7449; 0.8776 0.8552 0.7443; 0.7444 0.0982 0.7423; 0.0631 0.9844 0.7175; 0.8033 0.4910 0.6922; 0.1571 0.4350 0.6824; 0.6125 0.2151 0.3087; 0.3149 0.7931 0.2966; 0.6359 0.9061 0.2942; 0.8776 0.7730 0.2775; 0.0510 0.4980 0.2483", "O": "0.9790 0.9707 0.7486; 0.5825 0.1740 0.7348; 0.6536 0.6967 0.7239; 0.3412 0.4582 0.6827; 0.8416 0.3960 0.6680; 0.2568 0.9968 0.6674; 0.7326 0.9599 0.6531; 0.1137 0.7120 0.6211; 0.2191 0.2524 0.6042; 0.6178 0.6411 0.6007; 0.7255 0.2205 0.5929; 0.3563 0.9624 0.5593; 0.8556 0.8950 0.5397; 0.2533 0.5091 0.5388; 0.7509 0.4680 0.5275; 0.1109 0.2168 0.4974; 0.2319 0.7629 0.4753; 0.6079 0.1358 0.4750; 0.7346 0.7179 0.4642; 0.3601 0.4636 0.4344; 0.8746 0.3643 0.4160; 0.2563 0.0218 0.4118; 0.7523 0.9751 0.3985; 0.1126 0.7258 0.3723; 0.6139 0.5880 0.3570; 0.2373 0.2654 0.3471; 0.7435 0.2239 0.3327; 0.3479 0.9216 0.3058; 0.8274 0.8999 0.2889; 0.0117 0.5627 0.2772", "Zr": "0.4597 0.7463 0.6602; 0.9559 0.4783 0.5930; 0.4555 0.2398 0.5355; 0.9564 0.9853 0.4675; 0.4674 0.7479 0.4083; 0.9702 0.4886 0.3475", "Hf": "0.5166 0.2079 0.6563; 0.0145 0.9904 0.6025; 0.5235 0.7319 0.5304; 0.0268 0.4990 0.4738; 0.5217 0.2418 0.4024; 0.0466 0.0142 0.3478"}}, "notes_on_the_results": {"doubts": ["The bare film that its change counts from lies on another cut of the crystal, so that change includes rearranging the film from one cut to the other.", "The bare film that its change counts from is only metastable, 0.51 J/m² over one that has left the phase, in r²SCAN+rVV10.", "Some of its molecules are on no cation, and can turn at little cost, so its levels and the vacuum's step are those of just one of many nearly tied arrangements."]}, "run_times": ["a crystal's r²SCAN+rVV10 relaxation in VASP, with steps from PET-MAD, 2 runs (12 atoms): 255 to 281 s each on 16 vCPUs (AMD EPYC, Intel Xeon).", "a search of the faces with the learned potential PET-MAD, 6 runs (36 to 54 atoms): 404 to 1,942 s each on 16 vCPUs (AMD EPYC, Intel Xeon).", "a film's r²SCAN+rVV10 relaxation in VASP, with steps from PET-MAD, 15 runs (36 to 54 atoms): 300 to 2,147 s each on 16 vCPUs (AMD EPYC, Intel Xeon).", "relaxations with the learned potential PET-MAD, 7 runs (36 to 54 atoms): 33 to 69 s each on 8 vCPUs (AMD EPYC, Intel Xeon).", "a film's single points in VASP, in r²SCAN+rVV10, r²SCAN, PBEsol and the LDA, with Bader's charges by critic2, 2 runs (36 to 54 atoms): 598 to 659 s each on 16 vCPUs (AMD EPYC).", "a film's one-shot HSE06 single point in VASP, after one in r²SCAN+rVV10, 2 runs (36 to 54 atoms): 500 to 528 s each on 16 vCPUs (AMD EPYC).", "a film's HSE06 single point in VASP, after one in r²SCAN+rVV10, 2 runs (36 to 54 atoms): 2,465 to 3,018 s each on 32 vCPUs (AMD EPYC, Intel Xeon).", "a crystal's single points in VASP, in r²SCAN+rVV10, r²SCAN, PBEsol and the LDA, with Bader's charges by critic2 (12 atoms): 135 s on 8 vCPUs (AMD EPYC).", "a crystal's one-shot HSE06 single point in VASP, after one in r²SCAN+rVV10, 3 runs (12 atoms): 174 to 210 s each on 8 vCPUs (AMD EPYC).", "a crystal's HSE06 single point in VASP, after one in r²SCAN+rVV10, 3 runs (12 atoms): 929 to 1,441 s each on 32 vCPUs (AMD EPYC).", "a crystal's single points in VASP, in r²SCAN+rVV10, r²SCAN, PBEsol and the LDA, with Bader's charges by critic2, 2 runs (12 atoms): 169 to 322 s each on 16 vCPUs (AMD EPYC).", "a molecule's r²SCAN+rVV10 relaxation in VASP, and its single points in the other functionals (3 atoms): 457 s on 16 vCPUs (AMD EPYC)."]}